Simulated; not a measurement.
{"formula": "Ba2CaSi4B2O14", "space_group": "I-42m", "property": "Seebeck coefficient against doping and temperature", "of": {"carriers": "electrons"}, "method": {"name": "Boltzmann equation at a constant relaxation time, on r²SCAN's bands with spin–orbit coupling", "program": "The DFT code and BoltzTraP2 26.3.1", "known_error": "In our only tests with gaps over 1 eV in r²SCAN, on three oxides and TiCoSb, whose gaps reach 2.2 eV, it fell short of all 14 measured coefficients, typically by a third."}, "notes": ["BoltzTraP2 interpolated the bands from 47 k-points that symmetry leaves distinct, and misses further points near the edges by about 1 meV.", "Each mass is that of one parabolic band with as many electrons and the same conductivity or Seebeck coefficient.", "The values without an axis are for grains of all orientations side by side.", "While one sign of carrier conducts, the coefficient depends on how the relaxation time changes with energy, and not on its length. The second set of values has scattering in proportion to the density of states, which in doped crystals missed measurements by more, nearly always falling short, and sometimes had the wrong sign.", "The highest power factor is sought among the dopings of 10¹⁷ to 10²¹ per cm³ that give the coefficient the carriers' own sign, and leave the Fermi level within 0.5 eV of the gap.", "Doping only moves the Fermi level in the static crystal's bands, which is crude at 10²¹ per cm³. Phonon drag and polarons are left out, and whether the crystal can be so doped or so heated isn't calculated.", "The remaining notes are on the crystal's structure and ground state.", "The gap in r²SCAN is typically 20 to 30% too narrow, by our tests."], "caution": "Some of these results are doubtful; see the notes after them.", "structure": {"cell": {"a": 10.947, "c": 10.296}, "sites": [["Ba", "8i", 0.2048, 0.2048, 0.4991], ["Ca", "4e", 0, 0, 0.2553], ["Si", "16j", 0.0146, 0.2987, 0.7636], ["B", "8f", 0.167, 0, 0], ["O", "8i", 0.0937, 0.0937, 0.0664], ["O", "16j", 0.0029, 0.1969, 0.3455], ["O", "16j", 0.0604, 0.2462, 0.9023], ["O", "16j", 0.1107, 0.3765, 0.2116]], "relaxed_in": "r²SCAN", "starting_structure": "a measured one from the Crystallography Open Database"}, "values": {"net_doping_per_cm3": [1e+18, 1e+19, 1e+20, 1e+21], "seebeck_coefficient_microvolt_per_K": {"300 K": [-416, -224, -75, null], "600 K": [-507, -311, -134, null], "900 K": [-560, -363, -176, null]}, "seebeck_coefficient_with_scattering_by_density_of_states_microvolt_per_K": {"300 K": [-366, -180, -47, null], "600 K": [-456, -262, -93, null], "900 K": [-507, -311, -129, null]}, "seebeck_coefficient_by_axis_microvolt_per_K": {"a": {"300 K": [-416, -224, -75, null], "600 K": [-506, -310, -134, null], "900 K": [-560, -362, -176, null]}, "c": {"300 K": [-416, -225, -75, null], "600 K": [-507, -311, -134, null], "900 K": [-560, -363, -176, null]}}, "conductivity_over_relaxation_time_1e18_per_ohm_m_s": {"300 K": [0.05, 0.5, 4.8, null], "600 K": [0.048, 0.48, 4.6, null], "900 K": [0.046, 0.46, 4.4, null]}, "conductivity_over_relaxation_time_by_axis_1e18_per_ohm_m_s": {"a": {"300 K": [0.049, 0.49, 4.6, null], "600 K": [0.047, 0.47, 4.5, null], "900 K": [0.045, 0.45, 4.3, null]}, "c": {"300 K": [0.053, 0.53, 5.0, null], "600 K": [0.051, 0.51, 4.9, null], "900 K": [0.049, 0.48, 4.7, null]}}, "fermi_level_above_the_conduction_band_bottom_eV": {"300 K": [-0.06, 0.01, 0.13, null], "600 K": [-0.17, -0.05, 0.12, null], "900 K": [-0.31, -0.13, 0.09, null]}, "conductivity_mass_in_electron_masses": {"300 K": [0.56, 0.56, 0.59, null], "600 K": [0.58, 0.59, 0.61, null], "900 K": [0.61, 0.62, 0.64, null]}, "seebeck_mass_in_electron_masses": {"300 K": [0.55, 0.55, 0.56, null], "600 K": [0.55, 0.55, 0.56, null], "900 K": [0.56, 0.56, 0.56, null]}, "highest_power_factor_over_relaxation_time_1e10_W_per_m_K2_s": {"300 K": 3.0, "600 K": 8.3, "900 K": 14}, "doping_at_that_power_factor_per_cm3": {"300 K": 4e+19, "600 K": 1e+20, "900 K": 2e+20}, "seebeck_coefficient_at_that_power_factor_microvolt_per_K": {"300 K": -130, "600 K": -136, "900 K": -146}, "gap_of_these_bands_eV": 5.53}, "ground_state": {"method": "r²SCAN", "program": "dft", "energy_above_hull_meV_per_atom": 0, "magnetic_order": "none"}, "notes_on_the_results": {"notes": ["The bands have a gap of 5.53 eV, against a gap of 5.53 eV without spin–orbit coupling.", "Within 0.3 eV of their bottom, the conduction bands have minima at Γ (one valley).", "A null Seebeck coefficient at one doping is where the Fermi level would lie over 0.5 eV beyond the gap, which wasn't calculated."]}, "run_times": {"this_property": ["r²SCAN+SOC single point with band energies, 3 runs (46 atoms, 3×3×3 k-mesh): from 54 s (bands at 13 k-points) to 3.7 min (bands at 53 k-points) on 16 vCPUs (AMD EPYC), summing to 5.7 min.", "BoltzTraP2, band interpolation and Boltzmann transport (46 atoms, 52 bands, 47 irreducible k-points): 9 s on 4 vCPUs (AMD EPYC).", "BoltzTraP2, band interpolation and search for valleys (46 atoms, 52 bands, 47 irreducible k-points): 2 s on 4 vCPUs (AMD EPYC).", "Together these used 92 vCPU-minutes."]}}